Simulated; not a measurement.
{"material": "amorphous Ag₂₃Sb₂₃Se₂₇Te₂₇", "nominal_atomic_percent": {"Ag": 23.0, "Sb": 23.0, "Se": 27.0, "Te": 27.0}, "how_its_cells_were_made": "The learned potential PET-MAD-S 1.6 cooled 6 melts of about 100 atoms (starting temperature 900 to 1200 K) at 7.4 to 9.3 K/ps, under 1 GPa and with its pressure corrected to DFT's, to 45% of their starting temperature, and then to 300 K in a few ps. VASP, in r²SCAN+rVV10 without spin, then relaxed each glass's atoms and volume at 0 K. The melts were cooled under a load, which was chosen to bring six trial glasses near their measured densities. So fast a quench leaves more disorder than a real glass has, and the composition may really crystallise or unmix.", "cell": "Number 5 of 6. One cell's values scatter about the glass's.", "atoms_in_the_cell": {"Ag": 23, "Sb": 23, "Se": 27, "Te": 27}, "structure": {"method": "A learned potential's quench, last relaxed in r²SCAN+rVV10 by our DFT code.", "cubic_cell_side_angstrom": 14.167, "positions_angstrom": {"Ag": [[5.12, 0.36, 6.16], [0.17, 1.36, 4.18], [3.62, 12.23, 5.21], [11.75, 9.85, 6.68], [11.6, 5.3, 12.09], [12.66, 10.63, 12.55], [3.23, 4.3, 11.82], [13.78, 1.51, 10.92], [4.95, 0.69, 10.52], [11.88, 2.26, 5.51], [10.93, 13.02, 12.17], [6.11, 3.68, 12.42], [0.67, 9.88, 10.49], [1.39, 10.66, 13.04], [7.07, 10.55, 10.11], [13.17, 13.15, 13.92], [7.25, 7.81, 11.34], [1.77, 10.74, 1.66], [2.77, 1.75, 7.37], [0.4, 5.93, 7.32], [10.49, 11.56, 4.75], [7.6, 11.97, 7.53], [7.34, 10.56, 12.96]], "Sb": [[9.02, 5.26, 5.49], [13.85, 3.71, 13.97], [5.0, 12.46, 2.0], [11.86, 0.8, 2.57], [2.93, 6.3, 1.99], [8.24, 0.61, 4.36], [10.01, 5.73, 9.07], [3.56, 7.75, 9.4], [5.15, 7.59, 5.98], [8.34, 1.76, 8.01], [2.27, 13.72, 12.9], [10.42, 12.96, 8.49], [7.85, 0.31, 13.53], [10.17, 6.74, 1.95], [12.51, 10.96, 1.75], [0.6, 5.88, 10.37], [13.76, 13.75, 7.45], [5.65, 4.41, 8.69], [6.87, 5.09, 1.75], [2.44, 4.37, 5.14], [4.21, 1.11, 1.81], [3.53, 11.62, 8.02], [13.07, 4.87, 3.8]], "Se": [[0.91, 6.48, 4.53], [5.34, 5.96, 10.83], [8.33, 4.21, 13.88], [7.73, 3.34, 10.0], [11.15, 6.78, 5.01], [8.08, 6.56, 7.59], [0.66, 3.29, 2.23], [6.37, 14.01, 8.38], [11.12, 13.89, 6.14], [4.67, 5.75, 3.93], [4.61, 4.88, 0.47], [7.14, 7.75, 1.32], [5.93, 8.44, 13.58], [9.92, 13.2, 2.7], [2.02, 13.69, 8.66], [8.35, 12.69, 11.63], [3.04, 5.67, 7.35], [12.65, 6.17, 1.57], [2.91, 8.65, 11.66], [12.97, 4.05, 10.35], [5.43, 1.17, 13.04], [5.54, 9.13, 8.34], [10.42, 3.83, 7.22], [7.3, 12.32, 0.83], [12.64, 11.53, 8.51], [3.79, 2.82, 9.59], [1.48, 2.23, 12.64]], "Te": [[6.46, 12.41, 4.51], [8.93, 9.93, 6.42], [9.39, 9.07, 10.06], [13.99, 9.01, 0.42], [10.03, 9.62, 1.99], [3.09, 9.34, 4.88], [13.38, 10.32, 4.47], [0.19, 2.93, 6.68], [12.85, 7.96, 10.54], [1.39, 5.96, 13.19], [3.89, 9.08, 2.21], [6.68, 2.82, 5.99], [7.38, 8.69, 4.43], [11.19, 0.92, 10.11], [10.14, 9.58, 12.81], [12.24, 7.28, 7.74], [0.06, 12.59, 11.32], [10.23, 3.0, 3.3], [11.53, 1.15, 13.98], [4.82, 12.07, 10.64], [6.94, 1.86, 2.18], [1.61, 9.61, 7.87], [4.07, 11.35, 13.28], [3.09, 1.02, 4.5], [1.3, 13.45, 1.4], [9.56, 6.57, 13.23], [0.7, 12.67, 4.95]]}}, "density": {"method": "The volume that VASP's r²SCAN+rVV10 gave after the learned potential's quench.", "known_error": "It was about 4% under the measured density in 32 chalcogenide glasses and films.", "g_per_cm3": 6.34}, "thermal_conductivity": {"method": "Calculated by the harmonic theory of Allen and Feldman, in r²SCAN+rVV10 without spin, by our plane-wave PAW DFT code. That relaxed the cell's atoms again at its volume, to 0.003 eV/Å, and found its force constants by perturbation theory, at 420 eV and Γ. They were interpolated to 4×4×4 wavevectors. The long-ranged forces of the Born charges are left out in this cell, where the filled and empty levels at that k-point, which may be a defect's, lie within 0.5 eV, and the levels there are smeared by 0.05 eV. A mode's diffusivity sums its couplings to the others by the heat flux, and we gave that sum's delta function a Gaussian's standard deviation of 0.3 meV, which is four spacings of the lower half of the modes. The modes have Bose–Einstein statistics, and the structure is frozen at every temperature. Anharmonicity, the long free paths of sound waves, any electrons' heat and a film's interfaces are left out.", "known_error": "It usually reads low, and it failed its check on changes. For about 35 chalcogenide glasses and films at room temperature, it gave a median of about 0.75 of the measured value, and 0.6 to 1.15 for eight in ten. Most bulk selenides read about 0.7, as did Ge₂Sb₂Te₅, the best-measured film, while one laboratory's films and two Te-rich glasses mostly read high. It followed the changes among bulk Ge–Ga–Se glasses, but among like tellurides it did worse than assuming none. Other temperatures are unchecked, and many such glasses soften or crystallise below 600 K.", "at_300_k_w_per_m_k": 0.178, "along_x_y_and_z_at_300_k_w_per_m_k": [0.18, 0.171, 0.184], "by_temperature_w_per_m_k": {"100 K": 0.165, "150 K": 0.173, "200 K": 0.176, "250 K": 0.178, "300 K": 0.178, "400 K": 0.179, "500 K": 0.18, "600 K": 0.18}}, "run_times": ["r²SCAN+rVV10 relaxation, perturbation theory and Allen–Feldman sums in our DFT code (100 atoms): 3,919 s on 16 vCPUs (AMD EPYC)."]}